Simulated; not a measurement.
{"formula": "NdRuGe", "space_group": "P4/nmm", "property": "plasma frequency and Fermi velocity", "method": {"name": "r²SCAN", "program": "Our DFT code and BoltzTraP2 26.3.1", "known_error": "In our tests on 28 metals, its plasma frequencies missed the measured ones by 13% in the median and were mostly too high, most of all in the magnets Fe and FeSn, at 1.7 and 2.6 times the measured."}, "notes": ["BoltzTraP2 interpolated the bands from 165 irreducible k-points. The sums over the Fermi surface are at 300 K, without spin–orbit coupling. The plasma frequency is Drude's, unscreened. All electrons are taken to have one mean free path λ, which isn't calculated. Correlations that make electrons heavier are left out.", "The remaining notes are on the crystal's structure and ground state.", "Nd is calculated as trivalent, with its 4f electrons held in the core, so their moment and levels are left out. Its PAW file is pslibrary's, regenerated with an added f projector that was set by agreement with VASP."], "caution": "The crystal's structure or ground state is in some doubt; see the notes after the results.", "structure": {"origin_choice": 2, "cell": {"a": 4.308, "c": 6.852}, "sites": [["Nd", "2c", 0.25, 0.25, 0.3114], ["Ru", "2a", 0.75, 0.25, 0], ["Ge", "2c", 0.25, 0.25, 0.81]], "relaxed_in": "r²SCAN", "starting_structure": "a calculated one from the Materials Project"}, "values": {"plasma_frequency_eV": 3.16, "rms_fermi_velocity_1e5_m_per_s": 3.11, "resistivity_times_mean_free_path_1e-16_ohm_m2": 16.4, "lowest_plasma_frequency_eV": 3.06, "highest_plasma_frequency_eV": 3.35, "resistivity_times_mean_free_path_along_best_axis_1e-16_ohm_m2": 15.9, "resistivity_times_mean_free_path_along_worst_axis_1e-16_ohm_m2": 16.6}, "ground_state": {"method": "r²SCAN", "program": "our DFT code", "energy_above_hull_meV_per_atom": 0, "magnetic_order_without_4f_moments": "none"}, "notes_on_the_results": {"notes": ["The plasma frequency is 3.06 eV in the ab plane and 3.35 along c, with a root mean square of 3.16. On their own k-mesh, these sums have 0.84 states per eV and atom at the Fermi level.", "The resistivity times λ is 16.6 × 10⁻¹⁶ Ω m² in the ab plane and 15.9 along c, with a harmonic mean of 16.4.", "The remaining notes are on the crystal's structure and ground state.", "Learned potentials relaxed some other structures of this formula and put them higher, and DFT didn't calculate them, so one may still be lower."]}, "run_times": {"this_property": ["Our DFT code, r²SCAN single point with band energies, 2 runs (6 atoms, 384 k-points): 13 s (bands at 165 k-points) and 18 s (bands at 72 k-points) on 4 vCPUs (AMD EPYC).", "Our DFT code, r²SCAN single point with band energies (6 atoms, 384 k-points, bands at 320 k-points): 9 s on 16 vCPUs (AMD EPYC).", "BoltzTraP2, band interpolation and Boltzmann transport, 2 runs (6 atoms, 7 bands): 3 s (72 irreducible k-points) and 3 s (165 irreducible k-points) on 4 vCPUs (AMD EPYC).", "Together these used 4.9 vCPU-minutes."]}}